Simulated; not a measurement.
{"formula": "Rb2ZnSnBr6", "space_group": "R-3", "property": "electric field gradients and quadrupole couplings", "method": {"name": "r²SCAN+rVV10", "program": "dft", "known_error": "In our tests on 74 crystals, 83 quadrupole couplings of various elements lay typically 10% from the measured ones, and within 25% four times in five, though small ones can be far off."}, "notes": ["The gradients are for atoms at rest. Vzz is the tensor's principal value of largest size. A coupling is the size of eQVzz/h, for the isotope's tabulated quadrupole moment Q (Stone, IAEA, INDC(NDS)-0833, 2021).", "Spin–orbit coupling is left out, which can move the gradients at and beside Sn. In our tests it moved some heavy elements' by next to nothing, and Bi's in Bi₂Se₃ by over half.", "The remaining notes are on the crystal's structure and ground state.", "The gap of a halide in r²SCAN+rVV10 is typically 25 to 35% too narrow, by our tests."], "structure": {"cell": {"a": 7.789, "c": 18.449}, "sites": [["Rb", "6c", 0, 0, 0.248], ["Zn", "3a", 0, 0, 0], ["Sn", "3b", 0, 0, 0.5], ["Br", "18f", 0.0216, 0.4532, 0.747]], "relaxed_in": "r²SCAN+rVV10", "starting_structure": "a calculated one from the Alexandria database"}, "values": {"sites": {"Rb": {"Vzz_1e21_V_per_m2": 1.38, "asymmetry": 0.0, "isotope": "87Rb", "quadrupole_coupling_size_MHz": 4.46, "highest_NQR_line_MHz": 2.23}, "Zn": {"Vzz_1e21_V_per_m2": 0.21, "asymmetry": 0.0, "isotope": "67Zn", "quadrupole_coupling_size_MHz": 0.617, "highest_NQR_line_MHz": 0.185}, "Sn": {"Vzz_1e21_V_per_m2": 1.05, "asymmetry": 0.0}, "Br": {"Vzz_1e21_V_per_m2": 25.3, "asymmetry": 0.01, "Vzz_axis": "along its bonds to Sn and Zn", "isotope": "79Br", "quadrupole_coupling_size_MHz": 189, "highest_NQR_line_MHz": 94.3}}}, "ground_state": {"method": "r²SCAN+rVV10", "program": "dft", "energy_above_hull_meV_per_atom": 61, "magnetic_order": "none"}, "notes_on_the_results": {"notes": ["Among the atoms of Br, Vzz lies along 3 different directions.", "By Löwdin's projections, Br's p orbital along the axis of Vzz holds 1.71 electrons, and the two across it 1.94 each on average. These counts move charge from anions to cations, so they compare only between sites with like neighbours, and to about 0.03 electron. In our tests such counts followed large changes of a gradient, but not always those of about 10%.", "The remaining notes are on the crystal's structure and ground state.", "The crystal's relaxation began in space group R3 with 10 atoms in the primitive cell, and ended within 0.03 Å of the higher symmetry of space group R-3."]}, "run_times": {"this_property": ["r²SCAN+rVV10 single point with electric field gradients (10 atoms, 5×5×5 k-mesh): 37 s on 4 vCPUs (Intel Xeon).", "r²SCAN+rVV10 single point (10 atoms, 5×5×5 k-mesh): 47 s on 4 vCPUs (Intel Xeon).", "Together these used 5.6 vCPU-minutes."]}}